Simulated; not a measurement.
{"formula": "YCm5N6", "space_group": "C2/m", "property": "relaxed structure and formation energy", "method": {"name": "r²SCAN", "program": "dft", "known_error": "On compounds of Pa to Cm in our tests, with or without rVV10, it missed over 50 measured formation enthalpies by 0.07 to 0.08 eV per atom and 147 volumes by 2.2% on average."}, "notes": ["DFT took every step of the relaxation. No distortion of lower symmetry was looked for, except any that an order of spins or orbitals brings, so the crystal may be unstable against one.", "The values with spin–orbit coupling rest on a further run, with no atom moved and the spins started along c. All the others leave it out. With Pa to Cm we haven't tested the coupling's effect on the formation energy against measurement, and it can differ much between functionals and between programs.", "The hull is built from a list of measured and predicted phases of these elements, in the same method. Most of those were relaxed by a learned potential and then loosely by DFT, which in a few left the potential's cell as it was.", "In our tests the cohesive energies of 22 transition metals missed by 0.4 eV per atom on average, and a compound carries its elements' errors in proportion.", "In our tests the cohesive energies of Th to Cm missed by up to 1 eV per atom.", "The density takes Cm's mass number as 247.", "The states at the Fermi level are averaged over about 0.1 eV.", "A label such as Cm1 counts that element's sites, in the structure's order.", "Our list of phases has no other structure of this formula, so none was compared.", "Nearly all the compounds of Cm from which the hull is built are copies of like elements' compounds, so a missing competing phase is likelier than usual.", "Curium has no stable isotope, so this crystal is radioactive.", "r²SCAN can choose the wrong magnetic order in a metal."], "values": {"formation_energy_eV_per_atom": -1.63, "energy_above_hull_meV_per_atom": 7, "cohesive_energy_eV_per_atom": 5.94, "band_gap_eV": 0.0, "states_at_fermi_level_per_eV_per_atom": 0.08, "unenhanced_sommerfeld_coefficient_mJ_per_K2_per_mol_of_atoms": 0.19, "density_g_per_cm3": 12.37, "volume_Å3_per_atom": 15.75, "magnetic_order": "ferromagnetic", "kind_of_order_is_decided_in_this_method": true, "net_moment_μB_per_formula_unit": 34.98, "formation_energy_with_spin_orbit_eV_per_atom": -1.635, "band_gap_with_spin_orbit_eV": 0.0, "states_at_fermi_level_with_spin_orbit_per_eV_per_atom": 0.1, "dimensions_of_bonding": 3, "is_polar": false, "nearest_neighbours_Å": {"Y–N": 2.48, "Cm–N": 2.5}, "neighbours": {"Y": "6 N at 2.48 Å [YN₆ octahedron]", "Cm1": "6 N (4 at 2.50 and 2 at 2.53 Å) [CmN₆ octahedron]", "Cm2": "6 N at 2.51 Å [CmN₆ octahedron]", "Cm3": "6 N (4 at 2.50 and 2 at 2.54 Å) [CmN₆ octahedron]", "N1": "1 Y at 2.48 Å and 5 Cm (2 at 2.50, 2 at 2.51 and 1 at 2.53 Å)", "N2": "1 Y at 2.48 Å and 5 Cm (2 at 2.50, 2 at 2.51 and 1 at 2.54 Å)"}, "shortest_distances_of_other_pairs_Å": {"Cm–Cm": 3.53, "Y–Cm": 3.54}, "lowest_mixture_of_other_formulas": [{"formula": "CmN", "space_group": "Fm-3m", "share_of_atoms": 0.833, "formation_energy_eV_per_atom": -1.573, "structure_is_by_analogy": true}, {"formula": "YN", "space_group": "Fm-3m", "share_of_atoms": 0.167, "formation_energy_eV_per_atom": -1.959, "structure_is_from": "the Materials Project"}], "energy_above_that_mixture_meV_per_atom": 7}, "structure": {"cell": {"a": 6.14, "b": 10.637, "c": 6.139, "beta": 109.46}, "sites": [["Y", "2a", 0, 0, 0], ["Cm", "2d", 0, 0.5, 0.5], ["Cm", "4g", 0, 0.3332, 0], ["Cm", "4h", 0, 0.1659, 0.5], ["N", "4i", 0.2462, 0, 0.7518], ["N", "8j", 0.247, 0.1645, 0.2474]], "relaxed_in": "r²SCAN", "before_relaxation": {"source": "a guess, made by putting other elements into another crystal's structure, with its cell estimated from like compounds, by learned potentials and a fit to DFT's volumes", "space_group": "C2/m", "cell": {"a": 6.086, "b": 10.54, "c": 6.09, "beta": 109.49}, "sites": [["Y", "2a", 0, 0, 0], ["Cm", "2d", 0, 0.5, 0.5], ["Cm", "4g", 0, 0.3335, 0], ["Cm", "4h", 0, 0.1665, 0.5], ["N", "4i", 0.2503, 0, 0.7498], ["N", "8j", 0.2498, 0.167, 0.2488]]}}, "notes_on_the_results": {"notes": ["Through its 6 N, Y shares edges with 12 Cm, and corners with 6 Cm. Through their 6 N, Cm1 and Cm3 each share edges with 2 Y and 10 Cm, and corners with 2 Y and 4 Cm (Cm–N–Cm 179°). Through its 6 N, Cm2 shares edges with 3 Y and 9 Cm, and corners with 6 Cm (Cm–N–Cm 179°).", "The formation energy is relative to hcp Y (ferromagnetic in r²SCAN, unlike the real metal; the moments lower that metal by about 40 meV per Y atom), antiferromagnetic distorted double hcp Cm and N₂ molecules.", "The relaxed crystal is itself among the listed phases, one built by analogy with a form of YPu₅N₆.", "It has no gap, as the valence and conduction bands overlap, by at least 0.66 eV.", "With spin–orbit coupling it has no gap, as the valence and conduction bands, of both spins together, overlap by at least 0.65 eV. Without it there is none, as they overlap by at least 0.66 eV. The two overlaps come from different k-points, so a change in them needn't all be the coupling's."]}, "run_times": {"relaxation_and_ground_state": ["r²SCAN single point (12 atoms, 60 k-points, spin-polarised): 36 s on 4 vCPUs (Intel Xeon).", "r²SCAN single point, 33 runs (spin-polarised): from 33 s (12 atoms, 294 k-points, light settings) to 8.9 min (48 atoms, 128 k-points) on 16 vCPUs, summing to 64 min.", "r²SCAN relaxation, 3 runs (spin-polarised): from 88 s (12 atoms, 6×6×6 k-mesh, 6 steps) to 17 min (48 atoms, 54 k-points, 7 steps) on 16 vCPUs, summing to 25 min.", "r²SCAN single point with band energies, 6 runs (12 atoms, 8×8×8 k-mesh, spin-polarised): from 38 s (bands at 34 k-points) to 1.9 min (bands at 201 k-points) on 16 vCPUs, summing to 7.0 min.", "r²SCAN single point with density of states (12 atoms, 5×5×5 k-mesh, 10×10×10 k-mesh for the density of states, spin-polarised): 31 s on 16 vCPUs (Intel Xeon).", "r²SCAN+SOC single point with density of states (12 atoms, 5×5×5 k-mesh, 10×10×10 k-mesh for the density of states): 9.0 min on 16 vCPUs (Intel Xeon).", "r²SCAN+SOC single point with band energies (12 atoms, 5×5×5 k-mesh, bands at 17 k-points): 4.2 min on 16 vCPUs (Intel Xeon).", "Together these used 29 vCPU-hours."]}}